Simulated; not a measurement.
{"formula": "Ca2SbAt", "space_group": "R-3m", "property": "electric field gradients and quadrupole couplings", "method": {"name": "r²SCAN+rVV10", "program": "dft", "known_error": "In our tests on 74 crystals, 83 quadrupole couplings of various elements lay typically 10% from the measured ones, and within 25% four times in five, though small ones can be far off."}, "notes": ["The gradients are for atoms at rest. Vzz is the tensor's principal value of largest size. A coupling is the size of eQVzz/h, for the isotope's tabulated quadrupole moment Q (Stone, IAEA, INDC(NDS)-0833, 2021).", "Spin–orbit coupling is left out, which can move the gradients at and beside Sb and At. In our tests it moved some heavy elements' by next to nothing, and Bi's in Bi₂Se₃ by over half.", "We haven't compared a gradient at At with measurement, so the known error doesn't cover it.", "The remaining notes are on the crystal's structure and ground state.", "Nearly all the compounds of At from which the hull is built are copies of like elements' compounds, so a missing competing phase is likelier than usual.", "Spin–orbit coupling, left out unless a result names it, is strong in At. In our r²SCAN tests it raised four astatides' formation energies by 0.2 eV per At atom, lowered KAtF₄'s by as much, and narrowed the astatides' gaps by up to 0.9 eV.", "The gap in r²SCAN+rVV10 is typically 20 to 30% too narrow, by our tests.", "With spin–orbit coupling a gap in r²SCAN+rVV10 is usually too narrow, so it needn't be nearer the real one than the gap without."], "values": {"sites": {"Ca": {"Vzz_1e21_V_per_m2": 1.61, "asymmetry": 0.0, "isotope": "43Ca", "quadrupole_coupling_size_MHz": 1.58, "highest_NQR_line_MHz": 0.339}, "Sb": {"Vzz_1e21_V_per_m2": 4.49, "asymmetry": 0.0, "Vzz_axis": "along c", "isotope": "121Sb", "quadrupole_coupling_size_MHz": 59.0, "highest_NQR_line_MHz": 17.7}, "At": {"Vzz_1e21_V_per_m2": -4.14, "asymmetry": 0.0}}}, "structure": {"cell": {"a": 4.635, "c": 22.824}, "sites": [["Ca", "6c", 0, 0, 0.2661], ["Sb", "3a", 0, 0, 0], ["At", "3b", 0, 0, 0.5]], "relaxed_in": "r²SCAN+rVV10", "starting_structure": "a guess, made by putting other elements into another crystal's structure, with its cell estimated from like compounds, by learned potentials and a fit to DFT's volumes"}, "ground_state": {"method": "r²SCAN+rVV10", "program": "dft", "energy_above_hull_meV_per_atom": 6, "magnetic_order": "none"}, "notes_on_the_results": {"notes": ["By Löwdin's projections, Sb's p orbital along the axis of Vzz holds 1.48 electrons, and the two across it 1.45 each on average. These counts move charge from anions to cations, so they compare only between sites with like neighbours, and to about 0.03 electron. In our tests an imbalance of under 0.2 electron followed the gradient poorly."]}, "run_times": {"this_property": ["r²SCAN+rVV10 single point with electric field gradients (4 atoms, 256 k-points): 10 s on 4 vCPUs (Intel Xeon).", "r²SCAN+rVV10 single point (4 atoms, 256 k-points): 13 s on 4 vCPUs (Intel Xeon).", "Together these used 92 vCPU-seconds."]}}